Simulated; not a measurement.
{"formula": "BaCd2P2", "space_group": "P-3m1", "property": "effective masses", "method": {"name": "r²SCAN+rVV10 without spin–orbit coupling or phonons, as the bare bands' conductivity masses, averaged over each edge's carriers at 300 K", "program": "The DFT code and BoltzTraP2 26.3.1", "known_error": "In our tests against HSE06 with spin–orbit coupling, r²SCAN's mean masses were 8% off for the electrons of 12 semiconductors and 13% off for the holes of nine, which were mostly too light."}, "notes": ["A carrier's mass is the harmonic mean over directions.", "The distance to the next band is the least at one k-point, among the states within 0.1 eV of the edge.", "Spin–orbit coupling splits a degenerate valence top, and can make the holes' density-of-states mass lighter.", "The remaining notes are on the crystal's structure and ground state.", "The gap in r²SCAN+rVV10 is typically 20 to 30% too narrow, by our tests."], "caution": "Some of these results are doubtful; see the notes after them.", "structure": {"cell": {"a": 4.401, "c": 7.554}, "sites": [["Ba", "1a", 0, 0, 0], ["Cd", "2d", "1/3", "2/3", 0.3696], ["P", "2d", "1/3", "2/3", 0.7335]], "relaxed_in": "r²SCAN+rVV10", "starting_structure": "a calculated one from the Materials Project"}, "values": {"electron_mass_mₑ": 0.19, "electron_masses_by_direction_mₑ": {"in the ab plane": 0.13, "along c": 3.5}, "electron_density_of_states_mass_mₑ": 0.36, "effective_density_of_conduction_states_at_300_K_per_cm3": 5.4e+18, "conduction_bottom_at": "A", "distance_to_the_next_conduction_band_eV": 0.04, "hole_mass_mₑ": 0.41, "hole_masses_by_direction_mₑ": {"in the ab plane": 0.34, "along c": 0.7}, "hole_density_of_states_mass_mₑ": 0.81, "effective_density_of_valence_states_at_300_K_per_cm3": 1.8e+19, "valence_top_at": "Γ", "distance_to_the_next_valence_band_eV": 0.0}, "ground_state": {"method": "r²SCAN+rVV10", "program": "dft", "energy_above_hull_meV_per_atom": 0, "magnetic_order": "none"}, "notes_on_the_results": {"notes": ["Two bands meet at the valence top.", "HSE06 puts the conduction bottom at Γ, so the electrons' masses may differ from these."]}, "run_times": {"this_property": ["r²SCAN+rVV10 single point with band energies, 3 runs (5 atoms, 75 k-points): from 4 s (bands at 1 k-point) to 10 s (bands at 225 k-points) on 4 vCPUs (AMD EPYC), summing to 21 s.", "r²SCAN+rVV10 single point with band energies, 4 runs (5 atoms, 75 k-points): from 5 s (bands at 254 k-points) to 5 s (bands at 320 k-points) on 16 vCPUs (AMD EPYC), summing to 20 s.", "BoltzTraP2, band interpolation and Boltzmann transport (5 atoms, 5 bands, 749 irreducible k-points): 42 s on 4 vCPUs (AMD EPYC).", "Together these used 9.5 vCPU-minutes."]}}